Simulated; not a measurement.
{"material": "amorphous SiO₂/largely crystalline HfO₂ with an oxide layer of Nd, at 3.6×10¹⁴ cations/cm²", "family": "thinner and thicker dipole layers between amorphous silica and largely crystalline hafnia", "design": {"dopant": "Nd", "codopant": null, "share": 50, "cations": 4}, "added_cations_1e14_per_cm2": {"Nd": 3.63}, "method": "Learned potentials made this structure. NEP89 quenched the two films, and PET-MAD relaxed them, and then, with every mass set to 25 u, melted the middle of the stack at 5000 K, held it at 3200 K for 4.5 ps, cooled it to 1400 K in 9 ps and then to 100 K, and relaxed it. r²SCAN in our DFT code at 500 eV (PAW, Γ point, dipole correction) then relaxed it for up to 12 steps, towards 0.12 eV/Å. Atoms tagged 0 stayed where the potentials put them, and those tagged 2 moved as one body. The undoped stacks' and crystalline oxides' values were calculated beforehand in our DFT code, with the same PAW files. A threshold shift is the vacuum step of a blank, which is the same stack with a layer of HfO₂, less this stack's. The learned potential is poor for open 4f shells, so it melted La in place of Nd, and only the DFT relaxation tells the two apart. There Nd is trivalent, with its 4f electrons held in the core, so their levels are left out of the gap. The blank's layer has as many cations as this one. What HSE06 adds to the blank is taken from a blank with eight. No cell was tested for whether bonds still join the silica to the hafnia.", "check_against_measurements": "At this dose the method failed its check. With La, Al and Y, mean shifts from the blank were 0.165 V off, where predicting no shift gives 0.166, though the three came out in the measured order. From the stack with no layer, which wasn't the check's zero, they were 0.05 V off. The measured values were interpolated or scaled from other doses, and the other elements and quantities are unchecked at this one. No measured shift was compared for Nd.", "limits": "There is no silicon channel, gate metal or fixed charge, and the layer was put at the interface by hand. The potentials have no explicit long-range electrostatics. PET-MAD's energies favour large dipoles more than r²SCAN's do, so it probably exaggerates differences between layers. The slab's free faces can set its gap. The melt's height is fixed by an assumed volume for each oxide, which the added thickness mostly repeats.", "note": "This is one small glass. Its step scatters from glass to glass by 0.6 to 1.2 V, depending on the layer, so only the mean of many is a prediction. A state's shares are as our DFT code divides it among the atoms, and another division would give other shares.", "caution": "Some of these results are doubtful; see the notes after them.", "zero_of_the_shifts": "The blank only adds HfO₂ to HfO₂, which should shift nothing, yet its vacuum step lies 0.21 ± 0.05 V from that of the stack with no layer, for an unknown cause. So the zero of these shifts is unsure by about that much, and those from the blank were mostly more negative than the measured ones.", "threshold_shift_of_all_cells_V": {"mean": -0.3, "standard_error": 0.073, "cells": 127, "mean_from_the_stack_with_no_layer": -0.086}, "r2SCAN": {"vacuum_step_hafnia_less_silica_eV": -0.958, "slab_gap_eV": 4.133, "highest_filled_state_shares": {"O": 0.95, "Si": 0.04, "Hf": 0.0, "Nd": 0.01}, "lowest_empty_state_shares": {"O": 0.42, "Si": 0.0, "Hf": 0.55, "Nd": 0.02}, "threshold_shift_V": 0.035, "largest_force_left_eV_per_angstrom": 0.078, "dopants": {"Nd": {"effective_coordination_number": 6.12, "oxygen_bond_angstrom": 2.431, "share_of_its_oxygens_on_Si": 0.48, "share_of_its_oxygens_on_Hf": 0.67}}, "Si_O_Si_bridges": 42, "oxygens_on_one_Si": 12, "O_O_bonds": 0}, "structure_from_the_learned_potentials": {"cell_angstrom": [10.5, 10.5, 28.0], "elements": "O O Si Si Si O O O Si O O Si O O Si O Si O Si Si O O O O O Si O Si O O O O Si O Si Si O O Si O O O O Si O O O O O O Si O O Si O O O O O O Si O Si O Si Si O O O Si Si O O O O O O O Hf O O Hf O Hf O Hf Hf O Hf O Hf Hf O O Hf O O O Hf O O O O O O Hf O O Hf O O Hf O O Hf O Hf O Hf O Hf Hf Hf O Hf O Hf O O O Hf O O O O O O O O O Hf O O Hf O Nd Nd Nd O O O Nd O O", "tags": "1110001110011001101110100001111000000010001001111010111100111110101110002211112111212211122112112221222112211121111121111221221112121211221111121111111111", "positions_angstrom": [[6.259, 5.574, 12.325], [1.369, 1.775, 10.277], [2.601, 4.361, 13.208], [5.177, 0.056, 6.782], [10.236, 8.836, 7.168], [8.065, 0.122, 8.481], [10.269, 3.694, 10.81], [3.695, 0.646, 10.238], [6.389, 6.572, 13.614], [1.141, 4.42, 7.561], [4.697, 5.555, 5.601], [0.799, 4.939, 10.952], [3.12, 8.766, 15.216], [2.021, 5.082, 5.197], [1.091, 3.98, 5.995], [1.646, 3.367, 14.064], [5.564, 4.129, 12.108], [6.965, 6.523, 6.745], [7.939, 0.365, 10.051], [4.549, 4.135, 9.144], [1.004, 5.824, 9.596], [5.476, 10.496, 8.345], [0.148, 5.806, 12.158], [4.266, 1.364, 6.383], [8.49, 2.088, 6.752], [3.159, 6.142, 5.727], [2.283, 10.496, 5.411], [5.157, 10.42, 9.948], [6.409, 2.872, 12.662], [3.701, 2.778, 8.859], [5.353, 3.978, 10.52], [9.384, 10.019, 6.372], [2.674, 8.983, 5.925], [4.204, 9.258, 6.502], [2.622, 1.268, 6.395], [8.585, 3.684, 6.408], [8.774, 4.814, 7.589], [2.877, 6.382, 7.314], [2.707, 1.584, 9.367], [6.706, 0.15, 6.176], [2.934, 7.616, 5.043], [1.292, 8.655, 6.756], [1.798, 8.115, 12.468], [8.154, 0.487, 6.903], [1.854, 2.555, 5.816], [9.106, 1.42, 10.408], [3.34, 5.161, 9.33], [8.184, 9.356, 10.561], [1.847, 10.18, 17.308], [9.471, 7.399, 6.975], [7.453, 9.364, 13.907], [7.084, 4.106, 5.818], [8.416, 7.077, 9.134], [10.44, 2.089, 11.0], [6.446, 0.808, 10.516], [4.908, 7.134, 13.977], [10.009, 3.853, 5.562], [5.543, 4.683, 7.965], [0.497, 10.453, 14.524], [8.651, 10.277, 13.271], [0.348, 7.457, 12.448], [7.276, 7.889, 13.238], [9.8, 0.785, 13.813], [2.164, 1.002, 7.955], [9.236, 8.352, 9.834], [2.068, 5.464, 8.378], [10.425, 1.649, 12.568], [4.202, 3.969, 13.056], [4.996, 9.083, 10.786], [8.352, 6.4, 7.607], [6.032, 5.204, 6.491], [10.206, 9.215, 8.748], [9.439, 3.338, 21.312], [1.933, 10.199, 20.694], [5.828, 2.573, 15.585], [0.54, 2.81, 16.995], [7.078, 5.626, 14.766], [2.461, 4.944, 18.979], [3.375, 8.599, 21.142], [2.329, 5.765, 13.98], [7.892, 4.445, 19.402], [6.129, 4.546, 16.276], [10.017, 8.682, 22.957], [6.067, 3.78, 20.05], [1.963, 1.604, 22.618], [3.144, 1.562, 20.956], [3.46, 6.647, 15.412], [4.982, 5.714, 20.038], [7.853, 9.452, 17.494], [4.192, 3.381, 21.108], [8.75, 1.42, 21.108], [0.623, 0.02, 18.924], [5.635, 9.489, 18.093], [6.874, 4.755, 21.853], [6.0, 10.39, 20.116], [7.346, 1.061, 17.512], [9.83, 7.032, 21.071], [7.276, 7.746, 22.883], [6.001, 6.619, 21.932], [10.107, 5.813, 16.272], [9.944, 10.174, 20.817], [1.568, 3.554, 20.819], [2.044, 8.65, 22.772], [6.883, 1.967, 20.412], [7.73, 9.231, 15.481], [0.69, 6.925, 22.532], [1.787, 6.814, 20.833], [1.995, 1.707, 19.19], [5.539, 7.28, 18.796], [1.976, 7.073, 16.848], [1.956, 5.03, 22.841], [3.629, 9.25, 17.085], [9.659, 10.44, 17.303], [10.13, 7.404, 13.908], [9.13, 2.043, 17.004], [8.741, 7.664, 17.445], [8.783, 5.242, 21.073], [5.583, 3.506, 18.072], [1.054, 3.481, 18.844], [3.637, 1.051, 13.553], [1.458, 6.822, 18.756], [3.087, 5.175, 21.133], [0.575, 3.387, 22.513], [4.646, 1.228, 19.231], [8.446, 8.542, 21.478], [9.959, 1.422, 22.8], [5.453, 1.619, 13.866], [10.34, 5.312, 19.042], [9.783, 1.809, 19.161], [7.443, 10.336, 21.476], [5.448, 1.589, 17.448], [9.98, 5.213, 22.853], [6.658, 5.998, 17.662], [5.46, 8.39, 20.695], [7.434, 6.867, 20.427], [3.344, 8.081, 19.132], [4.005, 6.766, 22.194], [4.371, 0.023, 21.38], [4.185, 0.577, 16.31], [7.717, 9.236, 19.447], [8.726, 5.672, 17.763], [4.618, 7.414, 17.007], [8.248, 3.883, 16.707], [0.751, 10.272, 22.406], [9.268, 1.856, 14.954], [0.161, 8.405, 15.938], [3.78, 9.118, 12.751], [9.945, 4.83, 14.423], [2.171, 4.392, 11.625], [0.474, 8.504, 18.787], [10.122, 7.964, 11.102], [2.101, 1.426, 15.339], [4.287, 4.918, 15.876], [6.086, 10.241, 13.692]]}, "structure_after_r2SCAN": {"cell_angstrom": [10.5, 10.5, 28.0], "elements": "O O Si Si Si O O O Si O O Si O O Si O Si O Si Si O O O O O Si O Si O O O O Si O Si Si O O Si O O O O Si O O O O O O Si O O Si O O O O O O Si O Si O Si Si O O O Si Si O O O O O O O Hf O O Hf O Hf O Hf Hf O Hf O Hf Hf O O Hf O O O Hf O O O O O O Hf O O Hf O O Hf O O Hf O Hf O Hf O Hf Hf Hf O Hf O Hf O O O Hf O O O O O O O O O Hf O O Hf O Nd Nd Nd O O O Nd O O", "tags": "1110001110011001101110100001111000000010001001111010111100111110101110002211112111212211122112112221222112211121111121111221221112121211221111121111111111", "positions_angstrom": [[6.612, 5.73, 12.086], [1.498, 1.819, 10.246], [2.936, 4.593, 13.162], [5.177, 0.056, 6.782], [10.236, 8.836, 7.168], [8.065, 0.122, 8.481], [10.47, 3.806, 10.739], [3.743, 0.516, 10.254], [6.715, 6.793, 13.325], [1.141, 4.42, 7.561], [4.697, 5.555, 5.601], [0.972, 5.047, 10.99], [3.652, 9.122, 14.912], [2.021, 5.082, 5.197], [1.091, 3.98, 5.995], [2.029, 3.599, 14.071], [5.848, 4.302, 12.008], [6.965, 6.523, 6.745], [8.037, 0.449, 10.042], [4.602, 4.071, 9.131], [1.098, 5.939, 9.62], [5.476, 10.496, 8.345], [0.379, 5.874, 12.26], [4.266, 1.364, 6.383], [8.49, 2.088, 6.752], [3.159, 6.142, 5.727], [2.283, 10.496, 5.411], [5.284, 10.416, 9.941], [6.632, 3.011, 12.56], [3.904, 2.629, 8.892], [5.447, 4.065, 10.477], [9.384, 10.019, 6.372], [2.674, 8.983, 5.925], [4.204, 9.258, 6.502], [2.622, 1.268, 6.395], [8.585, 3.684, 6.408], [8.774, 4.814, 7.589], [2.877, 6.382, 7.314], [2.812, 1.515, 9.361], [6.706, 0.15, 6.176], [2.934, 7.616, 5.043], [1.292, 8.655, 6.756], [1.971, 8.239, 12.274], [8.154, 0.487, 6.903], [1.854, 2.555, 5.816], [9.216, 1.526, 10.352], [3.307, 4.983, 9.264], [8.301, 9.458, 10.594], [2.31, 10.478, 17.047], [9.471, 7.399, 6.975], [7.656, 9.599, 13.71], [7.084, 4.106, 5.818], [8.423, 7.108, 9.138], [10.57, 2.199, 10.919], [6.528, 0.895, 10.464], [5.209, 7.369, 13.603], [10.009, 3.853, 5.562], [5.543, 4.683, 7.965], [0.855, 10.613, 14.346], [8.947, 10.45, 13.186], [0.543, 7.556, 12.43], [7.634, 8.11, 13.069], [10.104, 0.939, 13.719], [2.164, 1.002, 7.955], [9.263, 8.365, 9.864], [2.068, 5.464, 8.378], [10.661, 1.824, 12.486], [4.526, 4.284, 13.023], [5.236, 9.07, 10.76], [8.352, 6.4, 7.607], [6.032, 5.204, 6.491], [10.206, 9.215, 8.748], [9.957, 3.604, 21.044], [2.451, 10.464, 20.425], [6.377, 2.844, 15.403], [1.02, 3.097, 16.729], [7.338, 5.916, 14.54], [2.939, 5.222, 18.676], [3.894, 8.864, 20.874], [2.641, 5.978, 14.0], [8.371, 4.696, 19.139], [6.61, 4.819, 16.063], [10.536, 8.948, 22.689], [6.555, 4.023, 19.81], [2.482, 1.869, 22.35], [3.663, 1.828, 20.687], [4.013, 6.964, 15.199], [5.497, 5.992, 19.77], [8.305, 9.768, 17.209], [4.711, 3.646, 20.84], [9.268, 1.685, 20.84], [1.123, 0.297, 18.688], [6.051, 9.985, 17.824], [7.392, 5.02, 21.585], [6.5, 10.706, 19.867], [7.855, 1.404, 17.397], [10.348, 7.298, 20.803], [7.794, 8.011, 22.615], [6.519, 6.884, 21.664], [11.089, 6.26, 16.683], [10.462, 10.439, 20.549], [2.087, 3.82, 20.551], [2.563, 8.916, 22.504], [7.401, 2.237, 20.207], [7.725, 9.623, 15.315], [1.208, 7.19, 22.264], [2.305, 7.08, 20.565], [2.463, 1.978, 18.937], [6.044, 7.576, 18.555], [2.682, 7.658, 16.656], [2.474, 5.295, 22.573], [4.12, 9.525, 16.814], [10.131, 10.712, 17.066], [10.542, 7.539, 13.993], [9.581, 2.366, 16.835], [9.186, 7.98, 17.036], [9.302, 5.508, 20.805], [6.128, 3.753, 17.842], [1.531, 3.768, 18.604], [3.879, 1.306, 13.336], [1.882, 7.025, 18.417], [3.605, 5.441, 20.865], [1.094, 3.652, 22.245], [5.138, 1.617, 19.039], [8.964, 8.807, 21.21], [10.478, 1.687, 22.532], [5.705, 1.769, 13.789], [10.761, 5.483, 19.037], [10.281, 2.074, 18.908], [7.961, 10.601, 21.208], [5.925, 1.834, 17.215], [10.498, 5.478, 22.585], [7.159, 6.27, 17.457], [5.978, 8.656, 20.427], [7.972, 7.126, 20.142], [3.904, 8.358, 18.877], [4.524, 7.031, 21.925], [4.89, 0.288, 21.112], [4.608, 0.959, 15.98], [8.101, 9.428, 19.144], [9.208, 6.018, 17.673], [5.26, 7.808, 16.688], [8.968, 4.384, 16.414], [1.27, 10.537, 22.138], [9.623, 1.996, 14.874], [0.715, 8.749, 15.89], [3.882, 9.408, 12.553], [10.804, 5.179, 14.701], [2.39, 4.558, 11.626], [0.964, 8.759, 18.514], [10.134, 7.936, 11.144], [2.441, 1.577, 15.15], [4.761, 5.252, 15.79], [6.311, 10.448, 13.333]]}, "notes_on_the_results": {"known_limit": "Where our DFT code holds a lanthanide's 4f shell in the core, it uses pslibrary's PAW files with an added f projector. That projector was set by agreement with VASP, so a repeat in VASP isn't wholly independent. "}, "run_times": ["melt and quench of 2 cells with the learned potential PET-MAD, 64 runs (154 atoms): 2,499 to 5,071 s each on 4 vCPUs (AMD EPYC, Intel Xeon).", "r²SCAN relaxation in our DFT code, 127 runs (154 atoms): 107 to 627 s each on 16 vCPUs (AMD EPYC, Intel Xeon).", "HSE06 single point in our DFT code, 4 runs (154 atoms): 523 to 857 s each on 16 vCPUs (AMD EPYC, Intel Xeon)."]}